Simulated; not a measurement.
{"formula": "VNi4Al5", "space_group": "P4/mmm", "property": "Bader charges", "method": {"name": "r²SCAN, with Bader's analysis of the density", "program": "our DFT code", "known_error": "In our tests on over 100 crystals, our DFT code's and VASP's mean charges of an element differed by 0.01 e in the median, and by about 0.3 e at most, in perchlorates, where our DFT code's match a calculation with all the electrons."}, "notes": ["Sites are numbered by element in the order of the structure's list, and are given only where an element's atoms differ by 0.05 e or more.", "A Bader charge is not an oxidation state: in a salt it's usually smaller, and in an alloy it also counts how the atoms share the space.", "Our own script averages the atoms' charges, and gives any maximum of the density on a bond between two like atoms of a non-metal or metalloid to those atoms.", "Electrons between the atoms, as in an electride, count as an atom's unless the density has a maximum there."], "caution": "The crystal's structure or ground state is in some doubt; see the notes after the results.", "values": {"mean_charges_e": {"V": 0.22, "Ni": -1.96, "Al": 1.52}, "charges_of_unlike_sites_e": {"Ni1": -2.02, "Ni2": -1.9, "Al1": 1.91, "Al2": 0.95, "Al3": 1.9}, "mean_basin_volumes_Å3": {"V": 14.3, "Ni": 17.9, "Al": 7.4}}, "structure": {"cell": {"a": 2.818, "c": 15.51}, "sites": [["V", "1a", 0, 0, 0], ["Ni", "2g", 0, 0, 0.2166], ["Ni", "2g", 0, 0, 0.4059], ["Al", "1d", 0.5, 0.5, 0.5], ["Al", "2h", 0.5, 0.5, 0.1229], ["Al", "2h", 0.5, 0.5, 0.3112]], "relaxed_in": "r²SCAN", "starting_structure": "a calculated one from the Alexandria database"}, "ground_state": {"method": "r²SCAN", "program": "our DFT code", "energy_above_hull_meV_per_atom": 17, "magnetic_order": "antiferromagnetic"}, "notes_on_the_results": {"notes": ["The remaining notes are on the crystal's structure and ground state.", "Only some starts reach its moments, and DFT often gives such a metal moments that the real one lacks, so this one's may not be real.", "Against the structure on which the magnetic orders were first compared, the lowest one's relaxation strains the crystal by up to 1.1% and shifts atoms by up to 0.04 Å."]}, "run_times": {"this_property": ["Our DFT code, r²SCAN single point with Bader charges (20 atoms, 400 k-points, spin-polarised): 35 s on 16 vCPUs (AMD EPYC)."]}}